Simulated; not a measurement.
{"formula": "La5Mg4Al4", "space_group": "I4/m", "property": "electric field gradients and quadrupole couplings", "method": {"name": "r²SCAN", "program": "dft", "known_error": "These runs use the DFT code's usual PAW data, as the ground state did."}, "notes": ["The gradients are for atoms at rest. Vzz is the tensor's principal value of largest size. A coupling is the size of eQVzz/h, for the isotope's tabulated quadrupole moment Q (Stone, IAEA, INDC(NDS)-0833, 2021). A site's number counts its element's sites in the structure's order.", "The gradients are those of the magnetic state, whose order, uneven filling of the orbitals or slight distortion can give a site a gradient or an asymmetry that the structure's symmetry forbids. Where it makes a site's atoms differ, the largest is given. An NQR line leaves out the hyperfine field of that order, which would split it."], "caution": "Some of these results are doubtful; see the notes after them.", "structure": {"cell": {"a": 12.472, "c": 4.663}, "sites": [["La", "2a", 0, 0, 0], ["La", "8h", 0.2954, 0.3654, 0], ["Mg", "8h", 0.1045, 0.5747, 0], ["Al", "8h", 0.0532, 0.2585, 0]], "relaxed_in": "r²SCAN", "starting_structure": "a calculated one from the Alexandria database"}, "values": {"sites": {"La1": {"Vzz_1e21_V_per_m2": 11.4, "asymmetry": 0.0, "isotope": "139La", "quadrupole_coupling_size_MHz": 57.0, "highest_NQR_line_MHz": 12.2}, "La2": {"Vzz_1e21_V_per_m2": 11.2, "asymmetry": 0.07, "isotope": "139La", "quadrupole_coupling_size_MHz": 55.6, "highest_NQR_line_MHz": 11.9}, "Mg": {"Vzz_1e21_V_per_m2": 0.92, "asymmetry": 0.2, "isotope": "25Mg", "quadrupole_coupling_size_MHz": 4.44, "highest_NQR_line_MHz": 1.32}, "Al": {"Vzz_1e21_V_per_m2": 1.27, "asymmetry": 0.59, "Vzz_axis": "at right angles to c", "isotope": "27Al", "quadrupole_coupling_size_MHz": 4.5, "highest_NQR_line_MHz": 1.27}}}, "ground_state": {"method": "r²SCAN", "program": "dft", "energy_above_hull_meV_per_atom": 76, "magnetic_order": "ferromagnetic", "kind_of_order_is_decided_in_this_method": false}, "notes_on_the_results": {"notes": ["By Löwdin's projections in the DFT code, Al's p orbital along the axis of Vzz holds 0.95 electrons, and the two across it 0.96 each on average. These counts move charge from anions to cations, so they compare only between sites with like neighbours, and to about 0.03 electron. In our tests an imbalance of under 0.2 electron followed the gradient poorly.", "At La1, La2 and Mg, a coarser mesh of k-points may change the gradient by up to a quarter, or by 0.04 × 10²¹ V/m² where it is small.", "The remaining notes are on the crystal's structure and ground state.", "The magnetic order is undecided, since the lowest states are too close to rank with confidence. DFT often gives a metal weak moments that the real one lacks, so this one's may not be real."]}, "run_times": {"this_property": ["r²SCAN single point with electric field gradients (13 atoms, 648 k-points, spin-polarised): 2.9 min on 16 vCPUs (Intel Xeon).", "r²SCAN single point with electric field gradients on a coarser k-mesh as a check (13 atoms, 324 k-points, spin-polarised): 4.0 min on 4 vCPUs (Intel Xeon).", "r²SCAN single point, 2 runs (13 atoms, 320 k-points, spin-polarised): 47 to 59 s each on 16 vCPUs.", "Together these used 91 vCPU-minutes."]}}